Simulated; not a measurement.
{"formula": "SrIr4SnP2", "space_group": "P4/mmm", "property": "optical response and colour of a metal", "method": {"name": "r²SCAN", "program": "dft", "known_error": "In our tests on 21 metals, its reflectance near 633 nm missed the measured one by 4 percentage points in the median, but by 19 to 28 in copper, TiN and AuAl₂, and in an earlier test by 38 in VN."}, "notes": ["The spectrum is that of independent particles, without local fields or spin–orbit coupling. The free electrons' damping isn't calculated, but taken as 0.1 eV. The transitions between bands are smeared by 0.1 eV, and their lifetimes, which would smooth peaks and dips, are left out.", "A reflectance is a flat surface's at normal incidence, and the colour is that of its mirror reflection in daylight. They and ε are means over polarisations. The film is free-standing and has that mean ε, and the sunlight is AM1.5G. The sphere is far smaller than the wavelength, and a value for a range is a mean over photon energy. The dip is the lowest clear local minimum from 390 to 750 nm, and its place is only rough.", "The lowest plasmon is taken as the first energy at which ε₁ rises through zero with an ε₂ under 2, or under 5 if that zero is sharp. The strongest peak of energy loss can lie far higher. Over 8 eV ε₁ often grazes zero, so the plasmon can be many eV wide, and another zero could have counted. Its energy hasn't been tested against measurement."], "structure": {"cell": {"a": 4.065, "c": 8.952}, "sites": [["Sr", "1a", 0, 0, 0], ["Ir", "4i", 0, 0.5, 0.2992], ["Sn", "1b", 0, 0, 0.5], ["P", "2h", 0.5, 0.5, 0.1837]], "relaxed_in": "r²SCAN", "starting_structure": "a calculated one from the Alexandria database"}, "values": {"unscreened_plasma_energy_of_free_electrons_eV": 3.57, "least_unscreened_plasma_energy_over_polarisations_eV": 2.65, "polarisation_of_plasmon_and_onset": "across c", "lowest_plasmon_eV": 18.59, "interband_onset_eV": null, "reflectance_percent": {"450 nm": 45, "550 nm": 44, "633 nm": 44, "650 nm": 45}, "permittivity_at_633_nm": {"ε1": 5.8, "ε2": 15}, "dip_in_reflectance": {"wavelength_nm": 580, "reflectance_percent": 43}, "interband_ε2": {"0.5 eV": 85, "0.75 eV": 24, "1 eV": 12, "1.25 eV": 9.4, "1.5 eV": 14, "2 eV": 15, "3 eV": 17, "5 eV": 7.5}, "colour_CIELAB": {"L*": 72, "a*": 0, "b*": -1, "C*": 2}, "sunlight_absorbed_by_an_opaque_piece_percent": 49, "daylight_through_a_10_nm_film_percent": 28, "width_of_hyperbolic_range_eV": 0.03, "absorption_of_a_small_sphere_in_water_um2_per_um3": {"400 to 700 nm": 14, "700 to 1350 nm": 7.7}, "mean_interband_ε2_from_800_to_2500_nm": 23}, "ground_state": {"method": "r²SCAN", "program": "dft", "energy_above_hull_meV_per_atom": 60, "magnetic_order": "none"}, "notes_on_the_results": {"notes": ["The free electrons' plasma energy is 3.57 eV (3.9 across c and 2.6 along c). The plasmon is given for light polarised across c, where the crystal conducts best. That polarisation's ε₁ first rises through zero at 1.01 eV, but with an ε₂ of 12 that is too damped to count as a plasmon. The lowest zero that is sharp, or has little loss, is the plasmon at 18.59 eV.", "Up to 8 eV, the mean ε₂ of the transitions between bands has local peaks of 90 at 0.4 eV and 17 at 2.9 eV. For light polarised across c, the ε₂ of the transitions between bands is already over 1 at 0.3 eV, the lowest energy that is looked at, so no onset is given. A clear window, in which it stays under 1 just above the plasmon, is looked for only where the plasmon lies under 5 eV.", "At 633 nm, by axis, ε is 7.7 + 18i across c and 2.1 + 9.4i along c. Depending on the polarisation, it reflects 48% across c and 37% along c, a contrast of 10 points by the unrounded values.", "The absorption of a small sphere of it in water has no strong, clear peak between 0.5 and 5 eV, but rises to 53 μm² per μm³ by 5 eV. The sphere's plasmon needs ε₁ near −3.5 and a small ε₂.", "From 6.37 eV to 7.38 eV, ε₁ is negative for one polarisation and positive for another, and that is the widest of several such stretches. But to count as hyperbolic it has to be larger in size than ε₂ in both, and no such range is 0.05 eV wide. Within that stretch it comes nearest at 7.12 eV, where ε is −0.47 + 5.5i across c and 2.0 + 7.7i along c."]}, "run_times": {"this_property": ["r²SCAN single point with independent-particle optics (8 atoms, 384 k-points, 192-point k-mesh for the optics, 122 bands, k·p interpolation between the k-points): 60 s on 4 vCPUs (AMD EPYC)."]}}